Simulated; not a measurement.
{"formula": "Pd6GeBi2", "space_group": "Immm", "property": "Bader charges", "method": {"name": "r²SCAN, with Bader's analysis of the density", "program": "our DFT code", "known_error": "In our tests on over 100 crystals, our DFT code's and VASP's mean charges of an element differed by 0.01 e in the median, and by about 0.3 e at most, in perchlorates, where our DFT code's match a calculation with all the electrons."}, "notes": ["A Bader charge is not an oxidation state: in a salt it's usually smaller, and in an alloy it also counts how the atoms share the space.", "Our own script averages the atoms' charges, and gives any maximum of the density on a bond between two like atoms of a non-metal or metalloid to those atoms.", "Electrons between the atoms, as in an electride, count as an atom's unless the density has a maximum there.", "The values leave out spin–orbit coupling."], "values": {"mean_charges_e": {"Pd": -0.26, "Ge": 0.53, "Bi": 0.52}, "mean_basin_volumes_Å3": {"Pd": 19.0, "Ge": 12.8, "Bi": 22.9}}, "structure": {"cell": {"a": 3.891, "b": 7.283, "c": 12.202}, "sites": [["Pd", "4g", 0, 0.2058, 0], ["Pd", "8l", 0, 0.2851, 0.3357], ["Ge", "2b", 0, 0.5, 0.5], ["Bi", "4j", 0.5, 0, 0.3498]], "relaxed_in": "r²SCAN", "starting_structure": "a calculated one from the Alexandria database"}, "ground_state": {"method": "r²SCAN", "program": "our DFT code", "energy_above_hull_meV_per_atom": 90, "magnetic_order": "none"}, "run_times": {"this_property": ["Our DFT code, r²SCAN single point with Bader charges (9 atoms, 540 k-points): 59 s on 4 vCPUs (Intel Xeon)."]}}